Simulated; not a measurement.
{"formula": "TiTeSe4", "space_group": "Imma", "property": "band gap", "method": {"name": "HSE06, without phonons or spin–orbit coupling, but for the values that name the coupling", "program": "dft"}, "notes": ["The change that spin–orbit coupling makes to the gap is from HSE06 made self-consistent with it.", "Coordinates of k are in the reciprocal axes of the conventional cell."], "values": {"band_gap_eV": 0.5, "gap_type": "indirect", "valence_top_at": "zone-boundary point k = (0, 0, 1)", "conduction_bottom_at": "Γ", "least_direct_gap_eV": 0.59, "least_direct_gap_at": "zone-boundary point k = (0, 0, 1)", "band_gap_with_spin_orbit_eV": 0.48, "least_direct_gap_with_spin_orbit_eV": 0.57}, "structure": {"cell": {"a": 7.315, "b": 7.739, "c": 10.918}, "sites": [["Ti", "4c", 0.25, 0.25, 0.25], ["Te", "4a", 0, 0, 0], ["Se", "8h", 0, 0.0144, 0.2514], ["Se", "8i", 0.2292, 0.25, 0.4861]], "relaxed_in": "r²SCAN+rVV10", "starting_structure": "a calculated one from the Alexandria database"}, "ground_state": {"method": "r²SCAN+rVV10", "program": "dft", "energy_above_hull_meV_per_atom": 25, "band_gap_eV": 0.16, "band_gap_with_spin_orbit_eV": 0.15, "magnetic_order": "none"}, "notes_on_the_results": {"notes": ["The coupling changes the ground state's gap, and its direct gaps on average, by so little that the bands are taken not to be inverted by it."], "on_the_method": {"known_error": "In our tests on 27 semiconductors to which it gave under 1 eV, HSE06 missed the measured gap by 0.2 eV on average."}}, "run_times": {"this_property": ["HSE06 single point with band energies, 6 runs (12 atoms): from 25 s (16 k-points, bands at 4 k-points) to 47 s (45 k-points, bands at 4 k-points) on 16 vCPUs (AMD EPYC), summing to 3.8 min.", "HSE06 single point, 3 runs (12 atoms): from 37 s (16 k-points) to 98 s (45 k-points) on 16 vCPUs (AMD EPYC), summing to 3.8 min.", "HSE06+SOC single point with band energies, 2 runs (12 atoms, 45 k-points): 4.4 min (bands at 1 k-point) and 5.1 min (bands at 4 k-points) on 32 vCPUs (AMD EPYC).", "Together these used 7.1 vCPU-hours."]}}